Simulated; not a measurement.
{"formula": "KEu2Si4O10F", "space_group": "P2_1/c", "property": "magnetic ground state among collinear orders", "method": {"name": "r²SCAN", "program": "dft", "known_error": "On compounds whose moments are Eu's in our tests, it told rightly whether a magnet has a net moment or is an antiferromagnet in 40 of 65, gave a net moment to 25 of the 51 antiferromagnets, and gave moments to all 6 that have no magnetic order. Its competing phases and elements may have used any of our builds. Put on one zero, their energies agreed within 0.13 meV per atom in nine of ten, but about one magnetic run in fifty ended in another state."}, "notes": ["The moments are spins alone, and a site's is that within a sphere whose radius is about 0.4 of its atom's shortest bond.", "A label such as Eu1 counts that element's sites, in the structure's order.", "r²SCAN can make the volume of a compound of divalent Eu 5% too small.", "r²SCAN puts europium's filled 4f states too high, so the real gap may be much wider than r²SCAN's."], "caution": "Some of these results are doubtful; see the notes after them.", "values": {"magnetic_order": "ferromagnetic", "kind_of_order_is_decided_in_this_method": false, "net_moment_μB_per_formula_unit": 14.0, "magnetisation_T": 0.63, "site_moments_μB": {"Eu1": 6.71, "Eu2": 6.71}, "list_of_orders": [{"order": "parallel spins", "energy_meV_per_magnetic_atom": 0}, {"order": "spins opposed in none of the Eu1–Eu2 pairs at 3.60 Å, none at 3.93 Å and all of the Eu2–Eu2 pairs at 8.31 Å", "energy_meV_per_magnetic_atom": 0.0}, {"order": "spins opposed in 1/4 of the Eu1–Eu2 pairs at 3.60 Å, 1/4 at 3.93 Å and half of the Eu2–Eu2 pairs at 8.31 Å", "energy_meV_per_magnetic_atom": 2.0}, {"order": "spins opposed in all of the Eu1–Eu2 pairs at 3.60 Å, none at 3.93 Å and all of the Eu2–Eu2 pairs at 8.31 Å", "energy_meV_per_magnetic_atom": 3.8}]}, "structure": {"cell": {"a": 11.474, "b": 8.412, "c": 12.881, "beta": 123.36}, "sites": [["K", "4e", 0.1044, 0.2183, 0.073], ["Eu", "4e", 0.4186, 0.221, 0.9601], ["Eu", "4e", 0.4332, 0.0202, 0.7208], ["Si", "4e", 0.1238, 0.5343, 0.2427], ["Si", "4e", 0.1926, 0.5229, 0.9172], ["Si", "4e", 0.2474, 0.6556, 0.7319], ["Si", "4e", 0.2557, 0.6221, 0.5046], ["O", "4e", 0.027, 0.5432, 0.8615], ["O", "4e", 0.1247, 0.5621, 0.3695], ["O", "4e", 0.1258, 0.7098, 0.1888], ["O", "4e", 0.2056, 0.5779, 0.5983], ["O", "4e", 0.2157, 0.5163, 0.8024], ["O", "4e", 0.2474, 0.0744, 0.7643], ["O", "4e", 0.2641, 0.127, 0.5046], ["O", "4e", 0.2679, 0.6835, 1.0012], ["O", "4e", 0.4001, 0.5414, 0.5454], ["O", "4e", 0.403, 0.7198, 0.8102], ["F", "4e", 0.4277, 0.1878, 0.2866]], "relaxed_in": "r²SCAN", "starting_structure": "a measured one from the Crystallography Open Database"}, "ground_state": {"method": "r²SCAN", "program": "dft", "energy_above_hull_meV_per_atom": 0}, "notes_on_the_results": {"notes": ["By their coarse meshes of k-points, the list's energies can be several meV off.", "Going by its formulas, the lowest mixture of competing phases holds more trivalent Eu than the crystal does. r²SCAN binds that ion too weakly, and so puts the crystal too low against that mixture.", "The magnetic order is undecided, since the lowest states are too close to rank with confidence. One of them has opposed spins and no net moment, and the values are for another.", "This is the lowest state found from 54 collinear starts. The list's distances and energies, per Eu, are from rougher runs with fewer k-points, on the structure relaxed from parallel spins. With the full k-points, and relaxed only where that promised a gain, the best other state lies within 0.1 meV per Eu of it. The list leaves out further states, from +2.6 up."]}}